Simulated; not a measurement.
{"formula": "SrAu2In", "space_group": "R-3m", "property": "Mössbauer parameters", "of": {"nucleus": "197Au"}, "method": {"name": "r²SCAN", "program": "dft", "known_error": "Those of linear gold(I) were 11 to 38% too small, and those of square-planar gold(III) up to 1.9 mm/s off, most of all where the measured one is near zero."}, "notes": ["Spin–orbit coupling is left out, which can move the gradients at and beside Au and In. In our tests it moved some heavy elements' by next to nothing, and Bi's in Bi₂Se₃ by over half.", "The line was fitted to shifts from −1.47 to +2.45 mm/s, so one outside that range may be further off."], "structure": {"cell": {"a": 4.756, "c": 15.533}, "sites": [["Sr", "3a", 0, 0, 0], ["Au", "6c", 0, 0, 0.2099], ["In", "3b", 0, 0, 0.5]], "relaxed_in": "r²SCAN", "starting_structure": "a calculated one from the Alexandria database"}, "values": {"sites": {"Au": {"isomer_shift_mm_per_s": null, "quadrupole_splitting_mm_per_s": 2.31, "Vzz_1e21_V_per_m2": 21.8, "asymmetry": 0, "Vzz_axis": "along c"}}}, "ground_state": {"method": "r²SCAN", "program": "dft", "energy_above_hull_meV_per_atom": 65, "magnetic_order": "none"}, "notes_on_the_results": {"notes": ["The parameters are for atoms at rest. Velocities are for the γ ray of 77.3 keV. The splitting has the sign of eQVzz, for the ground level's tabulated quadrupole moment Q of +547 mb (Stone, IAEA, INDC(NDS)-0833, 2021).", "At Au the isomer shift comes out as +4.31 mm/s.", "By Löwdin's projections in the DFT code, Au's d orbitals hold 9.69 electrons, and dxy + dx²−y² − (dxz + dyz)/2 − dz² is −0.04, with z along the axis of Vzz. These counts move charge from anions to cations, so they compare only between sites with like neighbours, and to about 0.03 electron. A positive imbalance makes Vzz more positive, but uneven p orbitals, which aren't counted, often outweigh it.", "The isomer shift is against a source in Pt, from the density at the nucleus by a straight line that is fitted to the measured shifts of 12 sites. It misses those by nearly a fifth of their range, so the shift isn't given as a value."]}, "run_times": {"this_property": ["r²SCAN single point with electric field gradients (4 atoms, 12,096 k-points): 2.2 min on 4 vCPUs (Intel Xeon).", "r²SCAN single point with electric field gradients on a coarser k-mesh as a check (4 atoms, 17×17×17 k-mesh): 50 s on 4 vCPUs (Intel Xeon).", "r²SCAN single point (4 atoms, 2,646 k-points): 80 s on 4 vCPUs (Intel Xeon).", "Together these used 17 vCPU-minutes."]}}